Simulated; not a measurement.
{"formula": "ScMg3Ag2", "space_group": "P6_3/mmc", "property": "orbital make-up of the electronic states", "method": {"name": "r²SCAN, with Löwdin's projections of the states", "program": "our DFT code", "known_error": "In our tests on 61 crystals, our DFT code and VASP agreed within 0.05 eV on a centre and 1 point on a share nine times in ten, but another choice of orbitals often changes a share by 10 to 60% of itself, and typically moves a centre by 0.1 eV, or by 0.3 for an early metal's d and 0.7 for a metal's p."}, "notes": ["Our DFT code projects the states on free atoms' orbitals, made orthogonal by Löwdin's method, and our own script averages over energy, so counts and shares are approximate.", "A shell's centre is the mean energy of the middle 80% of its filled states, over all its element's atoms, and its marks are the means around their 10% and 90% points. Its count includes its share of the bonds, so a formally empty shell has one too.", "Energies are from the Fermi level, and states are counted down to −12 eV, or −17 for Sc 3d. A shell may have gaps between its marks, so its centre is a mean and needn't be a level. Weight in a distant band can pull a mark far out, and the centre too.", "Densities of states are of both spins, and are converged to about 5%, except beside narrow peaks and in dips. Those at the Fermi level are averaged over about 0.1 eV, so beside a steep edge they take in its tail.", "The d shell of Sc is wide enough to take in part of the neighbours' states, so its weight in the filled states and at the Fermi level can be too high."], "caution": "Some of these results are doubtful; see the notes after them.", "structure": {"cell": {"a": 4.723, "c": 12.467}, "sites": [["Sc", "2b", 0, 0, 0.25], ["Mg", "2a", 0, 0, 0], ["Mg", "4f", "1/3", "2/3", 0.1027], ["Ag", "4f", "1/3", "2/3", 0.6339]], "relaxed_in": "r²SCAN", "starting_structure": "a calculated one from the Alexandria database"}, "values": {"filled_shells": {"Sc 3d": {"electrons_per_atom": 2.0, "centre_eV": -1.23, "lower_mark_eV": -4.5, "upper_mark_eV": -0.1}, "Ag 4d": {"electrons_per_atom": 9.8, "centre_eV": -5.25, "lower_mark_eV": -5.7, "upper_mark_eV": -4.7}}, "states_at_the_fermi_level_per_eV_per_atom": 0.63, "mean_states_per_eV_per_atom_in_ranges_from_the_fermi_level": {"−1.5 to 0 eV": 0.47, "−0.3 to 0 eV": 0.58, "0 to 0.3 eV": 0.56, "0 to 1.5 eV": 0.53}, "shares_at_the_fermi_level_percent": {"Sc 3d": 52, "Ag 4d": 3, "the rest": 45}, "states_at_the_fermi_level_per_eV_per_atom_of_its_element": {"Sc 3d": 1.97, "Ag 4d": 0.049}}, "ground_state": {"method": "r²SCAN", "program": "our DFT code", "energy_above_hull_meV_per_atom": 34, "magnetic_order": "none"}, "notes_on_the_results": {"notes": ["Within 1.5 eV of the Fermi level the density of states, per eV and atom and averaged over about 0.1 eV, is highest (0.65) at +0.55 eV. Within 1.5 eV of the Fermi level it is lowest (0.33) at −1.45 eV.", "The rest of the states lies in shells that aren't named, such as most elements' outer s, or in no orbital, as between the atoms. At the Fermi level it is so large that the named shells are a poor description. Most metals' empty p shells aren't projected on, so their neighbours' counts and shares take in part of that weight."]}, "run_times": {"this_property": ["Our DFT code, r²SCAN single point with density of states (12 atoms, 243 k-points, 1,536-point k-mesh for the density of states): 29 s on 16 vCPUs (Intel Xeon)."]}}